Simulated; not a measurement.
{"formula": "LaPd2Bi2", "space_group": "P4/nmm", "property": "orbital make-up of the electronic states", "method": {"name": "r²SCAN+rVV10, with Löwdin's projections of the states", "program": "our DFT code", "known_error": "In our tests on 61 crystals, our DFT code and VASP agreed within 0.05 eV on a centre and 1 point on a share nine times in ten, but another choice of orbitals often changes a share by 10 to 60% of itself, and typically moves a centre by 0.1 eV, or by 0.3 for an early metal's d and 0.7 for a metal's p."}, "notes": ["Our DFT code projects the states on free atoms' orbitals, made orthogonal by Löwdin's method, and our own script averages over energy, so counts and shares are approximate.", "A shell's centre is the mean energy of the middle 80% of its filled states, over all its element's atoms, and its marks are the means around their 10% and 90% points. Its count includes its share of the bonds, so a formally empty shell has one too.", "Energies are from the Fermi level, and states are counted down to −12 eV, or −17 for La 5d, Bi 6s and Bi 6p. A shell may have gaps between its marks, so its centre is a mean and needn't be a level. Weight in a distant band can pull a mark far out, and the centre too.", "Densities of states are of both spins, and are converged to about 5%, except beside narrow peaks and in dips. Those at the Fermi level are averaged over about 0.1 eV, so beside a steep edge they take in its tail.", "The rest of the states lies in shells that aren't named, such as most elements' outer s, or in no orbital, as between the atoms. Most metals' empty p shells aren't projected on, so their neighbours' counts and shares take in part of that weight.", "The d shell of La is wide enough to take in part of the neighbours' states, so its weight in the filled states and at the Fermi level can be too high.", "The f shell of La is empty in the free atom, so its count is mixed in from other states, and its weight in the filled states and at the Fermi level depends much on the projection.", "These states are calculated without spin–orbit coupling, which would split Bi 6p."], "structure": {"origin_choice": 2, "cell": {"a": 4.786, "c": 10.7}, "sites": [["La", "2c", 0.25, 0.25, 0.232], ["Pd", "2a", 0.75, 0.25, 0], ["Pd", "2c", 0.25, 0.25, 0.627], ["Bi", "2b", 0.75, 0.25, 0.5], ["Bi", "2c", 0.25, 0.25, 0.8737]], "relaxed_in": "r²SCAN+rVV10", "starting_structure": "a calculated one from the Open Quantum Materials Database"}, "values": {"filled_shells": {"La 5d": {"electrons_per_atom": 2.0, "centre_eV": -2.25, "lower_mark_eV": null, "upper_mark_eV": -0.4}, "La 4f": {"electrons_per_atom": 0.2, "centre_eV": -1.62, "lower_mark_eV": -4.3, "upper_mark_eV": -0.2}, "Pd 4d": {"electrons_per_atom": 9.4, "centre_eV": -3.28, "lower_mark_eV": -4.6, "upper_mark_eV": -1.7}, "Bi 6s": {"electrons_per_atom": 1.7, "centre_eV": -11.42, "lower_mark_eV": -12.4, "upper_mark_eV": -5.8}, "Bi 6p": {"electrons_per_atom": 3.4, "centre_eV": -3.35, "lower_mark_eV": -5.4, "upper_mark_eV": -0.8}}, "states_at_the_fermi_level_per_eV_per_atom": 0.42, "mean_states_per_eV_per_atom_in_ranges_from_the_fermi_level": {"−1.5 to 0 eV": 0.61, "−0.3 to 0 eV": 0.41, "0 to 0.3 eV": 0.39, "0 to 1.5 eV": 0.69}, "shares_at_the_fermi_level_percent": {"Bi 6p": 36, "La 5d": 25, "Pd 4d": 23, "La 4f": 6, "Bi 6s": 4, "the rest": 6}, "states_at_the_fermi_level_per_eV_per_atom_of_its_element": {"La 5d": 0.53, "La 4f": 0.12, "Pd 4d": 0.25, "Bi 6s": 0.037, "Bi 6p": 0.38}}, "ground_state": {"method": "r²SCAN+rVV10", "program": "our DFT code", "energy_above_hull_meV_per_atom": 64, "magnetic_order": "none"}, "notes_on_the_results": {"notes": ["Part of La 5d lies far down, among the s bands, which pull its lower mark down to −7.1 eV, so that isn't given as a value.", "Within 1.5 eV of the Fermi level the density of states, per eV and atom and averaged over about 0.1 eV, is highest (6.30) at the upper end of that range. Within 1.5 eV of the Fermi level it is lowest (0.30) at +0.85 eV."]}, "run_times": {"this_property": ["Our DFT code, r²SCAN+rVV10 single point with density of states (10 atoms, 256 k-points, 1,176-point k-mesh for the density of states): 14 s on 16 vCPUs (AMD EPYC)."]}}